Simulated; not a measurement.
{"formula": "AlOCl", "space_group": "Pmmn", "property": "the formation energy and the cohesive energy", "method": {"name": "the RPA on formation and cohesion, starting from the crystal as relaxed in r²SCAN+rVV10", "program": "VASP 6.6.1", "as_run": ["VASP calculated the energy by the RPA, with exact exchange, on r²SCAN's orbitals, for the structure that r²SCAN+rVV10 relaxed, and moved no atom."], "by_quantity": ["formation energy, cohesive energy: RPA"], "in_general": "Exact exchange plus correlation in the random-phase approximation (RPA), on r²SCAN's orbitals, for the relaxed crystal, its elements and most free atoms, without vibrations. It takes metals and magnets. In our tests it missed 41 measured formation enthalpies by 0.05 eV per atom on average, and r²SCAN by 0.07. Twelve light insulators' cohesive energies were 0.1 to 0.4 eV per atom below the measurements in Goldzak et al. (2022). VASP gives the exchange and correlation energies. In a second check, our DFT code repeats them for the crystal and most elements, but no free atom. Our own scripts combine and extrapolate runs with several cutoffs, k-meshes, boxes and frozen cores.", "caveats": ["In our tests the RPA bound most nonmagnetic oxides and fluorides too weakly, usually by under 0.1 eV per atom, and at worst by about 0.2.", "The error is judged from the changes with the k-mesh and from tests against a second program. The cohesive energy's error also has an allowance for the free atoms, which is largest, and partly a guess, for an open d shell. Both errors leave out the RPA's own error.", "The RPA's orbitals, r²SCAN's and not PBEsol's, were chosen here partly because they matched measured energies and volumes slightly better, in tests that may have included this crystal."]}, "notes": ["VASP calculated the energy by the RPA, with exact exchange, on r²SCAN's orbitals, for the structure that r²SCAN+rVV10 relaxed, and moved no atom.", "The error is judged from the changes with the k-mesh and from tests against a second program. The cohesive energy's error also has an allowance for the free atoms, which is largest, and partly a guess, for an open d shell. Both errors leave out the RPA's own error. Between two forms of one formula the elements cancel, which usually leaves an error of 0.01 to 0.025 eV per atom. The calculations went as far as 40 k-points for AlOCl."], "values": {"formation_energy_by_the_RPA_in_eV_per_atom": -2.71, "cohesive_energy_by_the_RPA_in_eV_per_atom": 4.99}, "structure": {"origin_choice": 2, "cell": {"a": 3.142, "b": 3.612, "c": 7.787}, "sites": [["Al", "2a", 0.25, 0.25, 0.1056], ["O", "2b", 0.25, 0.75, 0.0496], ["Cl", "2b", 0.25, 0.75, 0.6797]], "relaxed_in": "r²SCAN+rVV10", "starting_structure": "a calculated one from the Materials Project"}, "notes_on_the_results": {"notes": ["Formation energy by the RPA: −2.71 ± 0.03 eV per atom, from fcc Al (space group Fm-3m), O₂ molecules and Cl₂ molecules, whose energies were found beforehand. Solid Al is as r²SCAN+rVV10 relaxed it.", "r²SCAN+rVV10 itself gives a formation energy of −2.691 eV per atom. In our tests the RPA bound most nonmagnetic oxides and fluorides too weakly, usually by under 0.1 eV per atom, and at worst by about 0.2.", "Cohesive energy by the RPA: 4.99 ± 0.05 eV per atom, from free atoms, without zero-point motion. For comparison, it gives 3.22 for fcc Al, 2.46 for O₂ molecules and 1.16 for Cl₂ molecules, in eV per atom.", "r²SCAN+rVV10 itself gives a cohesive energy of 5.33 eV per atom. On the same structure as the RPA, exact exchange alone gives 3.6 eV per atom."], "on_the_method": {"uncertainty_of_the_calculation": {"formation energy": "0.03 eV per atom", "cohesive energy": "0.05 eV per atom"}}}, "run_times": {"this_calculation": ["Choice of k-meshes: 2 s on 4 vCPUs (AMD EPYC).", "VASP, r²SCAN ground state, 4 runs (6 atoms): from 9 s (9 k-points) to 51 s (864 k-points) on 16 vCPUs, summing to 94 s.", "VASP, RPA@r²SCAN total energy with its ground state (6 atoms, 9 k-points, 540 eV cutoff, all bands, 360 eV response cutoff): 5.4 min on 16 vCPUs (AMD EPYC).", "VASP, EXX@r²SCAN energy with its ground state, 2 runs (6 atoms, 32 k-points): 29 s to 1.8 min each on 16 vCPUs (AMD EPYC).", "VASP, RPA@r²SCAN total energy at reduced cutoffs with its ground state, 3 runs (6 atoms, 400 eV cutoff, bands to 220 eV, 150 eV response cutoff): from 45 s (9 k-points) to 3.9 min (40 k-points) on 16 vCPUs, summing to 6.3 min.", "Together these used 4.2 vCPU-hours."]}}